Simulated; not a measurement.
{"formula": "CoNiSi4", "space_group": "P4/mmm", "property": "orbital make-up of the electronic states", "method": {"name": "r²SCAN, with Löwdin's projections of the states", "program": "our DFT code", "known_error": "In our tests on 61 crystals, our DFT code and VASP agreed within 0.05 eV on a centre and 1 point on a share nine times in ten, but another choice of orbitals often changes a share by 10 to 60% of itself, and typically moves a centre by 0.1 eV, or by 0.3 for an early metal's d and 0.7 for a metal's p."}, "notes": ["Our DFT code projects the states on free atoms' orbitals, made orthogonal by Löwdin's method, and our own script averages over energy, so counts and shares are approximate.", "A shell's centre is the mean energy of the middle 80% of its filled states, over all its element's atoms, and its marks are the means around their 10% and 90% points. Its count includes its share of the bonds, so a formally empty shell has one too.", "Energies are from the Fermi level, and states are counted down to −12 eV, or −17 for Si 3p. A shell may have gaps between its marks, so its centre is a mean and needn't be a level. Weight in a distant band can pull a mark far out, and the centre too.", "Densities of states are of both spins, and are converged to about 5%, except beside narrow peaks and in dips. Those at the Fermi level are averaged over about 0.1 eV, so beside a steep edge they take in its tail.", "The rest of the states lies in shells that aren't named, such as most elements' outer s, or in no orbital, as between the atoms. Most metals' empty p shells aren't projected on, so their neighbours' counts and shares take in part of that weight."], "values": {"filled_shells": {"Co 3d": {"electrons_per_atom": 8.1, "centre_eV": -2.62, "lower_mark_eV": -5.1, "upper_mark_eV": -1.2}, "Ni 3d": {"electrons_per_atom": 8.9, "centre_eV": -3.51, "lower_mark_eV": -5.5, "upper_mark_eV": -2.0}, "Si 3p": {"electrons_per_atom": 2.8, "centre_eV": -4.92, "lower_mark_eV": -9.9, "upper_mark_eV": -1.2}}, "states_at_the_fermi_level_per_eV_per_atom": 0.17, "mean_states_per_eV_per_atom_in_ranges_from_the_fermi_level": {"−1.5 to 0 eV": 0.42, "−0.3 to 0 eV": 0.19, "0 to 0.3 eV": 0.16, "0 to 1.5 eV": 0.18}, "shares_at_the_fermi_level_percent": {"Si 3p": 47, "Co 3d": 21, "Ni 3d": 11, "the rest": 20}, "states_at_the_fermi_level_per_eV_per_atom_of_its_element": {"Co 3d": 0.22, "Ni 3d": 0.11, "Si 3p": 0.12}}, "structure": {"cell": {"a": 3.773, "c": 5.33}, "sites": [["Co", "1a", 0, 0, 0], ["Ni", "1d", 0.5, 0.5, 0.5], ["Si", "4i", 0, 0.5, 0.2458]], "relaxed_in": "r²SCAN", "starting_structure": "an ordered model of a disordered alloy, made by putting other elements into a structure from the Materials Project or the Crystallography Open Database and relaxing it with the learned potential PET-OMat"}, "ground_state": {"method": "r²SCAN", "program": "our DFT code", "energy_above_hull_meV_per_atom": 0, "magnetic_order": "none"}, "notes_on_the_results": {"notes": ["Within 1.5 eV of the Fermi level the density of states, per eV and atom and averaged over about 0.1 eV, is highest (0.78) at −1.45 eV. Within 1.5 eV of the Fermi level it is lowest (0.11) at +0.80 eV."]}, "run_times": {"this_property": ["Our DFT code, r²SCAN single point with density of states (6 atoms, 700 k-points, 3,757-point k-mesh for the density of states): 12 s on 4 vCPUs (AMD EPYC)."]}}